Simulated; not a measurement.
{"fragment": "CH3O", "formula": "CH3O", "face": "RhAl(110)", "about": "Part of a network of reactions for the thermal atomic layer deposition of RhAl on itself. The slab was cut from the crystal at rev-vdW-DF2's lattice (a = 2.990 Å), and is 6.4 Å thick, with its lowest 50% of atoms held and Al and Rh outermost. In rev-vdW-DF2 it had the lowest surface energy of 8 endings of 5 low-index faces that aren't polar, each in its smallest cell, at chemical potentials midway between those of the film's equilibria with its two neighbouring solids. In rev-vdW-DF2's tests of this slab with Cl, CO and an adatom, a finer k-mesh than the energies' moved an energy of adsorption by up to 0.04 eV (2.3%), a wider cell (where the site was the same) by 0.009 eV (0.5%), and more held layers by 0.06 eV (3.7%), where the percentages are of those energies' mean size.", "method": "Plane-wave PAW DFT. rev-vdW-DF2 made the structures and vibrations, from starts that learned potentials proposed, and r²SCAN+rVV10, optB88-vdW and RPBE are single points on those structures. optB88-vdW is close kin to rev-vdW-DF2, so their agreement shows little, and RPBE has no dispersion, so it binds large fragments too weakly. A star marks what is adsorbed. Each fragment is alone in its cell on a clean face, where a film that grows is crowded and rough. Energies are electronic, with no zero-point energy unless they say so. The slab is Al32Rh32, with its lowest 32 atoms held, in a cell of 1.01 nm² by 22.5 Å, with a dipole correction. Its k-mesh is 2×2 shifted for structures and 3×3 for energies, which are extrapolated from a Gaussian smearing of 0.2 eV. Each energy had a search for lower electronic states. rev-vdW-DF2's also tested for a magnet, and the other methods have spin only where it found one. Free molecules and solids were relaxed in rev-vdW-DF2 too, in cells and meshes of their own, and each method has one cutoff for them and the slab. Atoms count as bonded within 1.22 times the sum of their covalent radii plus 0.1 Å, and hollows of different stacking aren't told apart. Wavenumbers are with the slab held still, so by the reduced mass the stretch of a bond to one of its atoms is too low, by up to about half where that atom is much the lighter.", "search": "The learned potential PET-MAD relaxed 40 starts, which were made by docking it at random sites. It then tried 16 changes to the lowest. Another learned potential relaxed 96 more starts. DFT relaxed 4 of the proposed structures.", "known_errors": ["Against 9 binding energies of H, O and small molecules on Ru, Rh and Ir, derived from measurements, the mean absolute error was 0.33 eV (29% of the mean size) in rev-vdW-DF2, 0.49 (43%) in r²SCAN+rVV10, 0.33 (29%) in optB88-vdW and 0.29 (25%) in RPBE. In rev-vdW-DF2, all of them were too strong. RPBE's error is mostly that of NH₃ and two alkanes, which it binds too weakly or not at all. In rev-vdW-DF2, 7 differences between them of over 0.2 eV (0.61 on average) were 25% off, and 100% had the right sign. So rev-vdW-DF2 missed our pass mark (0.2 eV and 25%, with differences under 50% off and 85% right in sign). Trends between faces are barely tested. No measured case had a halogen, a precursor or a large ligand, or was on Mo or a compound.", "A random 75 early fragments were searched again, about three times as hard and from another seed. In rev-vdW-DF2 that found a state over 0.1 eV lower (3% of a mean formation energy) in 6 of them, by at most 0.8 eV. The larger ones among them had had about 50 to 65 starts on PET-MAD, where later ones have 112."], "formation_energy_eV": {"reaction": "CH4(g) + H2O(g) → CH3O* + 1.5 H2(g)", "rev-vdW-DF2": 0.26, "r²SCAN+rVV10": 0.3, "optB88-vdW": 0.14, "RPBE": 1.06, "range": "0.92 eV, 209% of their mean size (0.16 eV without RPBE)", "signs": "agree"}, "in_rev-vdW-DF2": {"bonded": "O to 2 Al and 1 Rh", "bonds_to_the_slab_Å": {"O5–Al(s)": [1.97, 1.97], "O5–Rh(s)": [2.31]}, "own_bonds_Å": {"C1–H2": 1.1, "C1–H3": 1.1, "C1–H4": 1.1, "C1–O5": 1.45}, "bader_charge_e": -0.84, "bader_charges_e": {"C1": 0.43, "H2": 0.03, "H3": 0.03, "H4": 0.03, "O5": -1.36}, "work_function_eV": {"clean": 5.05, "with_it": 4.43}, "d_band_centre_of_the_bonded_atoms_when_clean_eV": -1.61, "largest_move_of_a_slab_atom_Å": 0.17, "wavenumbers_cm-1": "90 108 141 230 280 316 943 1123 1141 1403 1435 1442 2943 3026 3031", "poses_and_their_eV_above_it_on_the_structures_mesh": [["O to 2 Al and 1 Rh", 0.0], ["O to 1 Al and 2 Rh", 0.21]], "structure_Å": "C1 0.00 0.00 2.68; H2 0.98 0.41 2.95; H3 -0.04 -1.07 2.94; H4 -0.80 0.55 3.19; O5 -0.19 0.13 1.24; Al(s) 0.26 1.62 0.03; Al(s) -1.44 -0.78 0.02; Rh(s) 1.28 -0.91 -0.21"}, "run_times": ["a search for a fragment's poses with the learned potential PET-MAD (69 atoms): 154 s on 16 vCPUs (AMD EPYC).", "relaxations with a learned potential, and not DFT (69 atoms): 17 s on one shared H100.", "rev-vdW-DF2 relaxation of a slab, 5 runs (64 to 69 atoms): 21 to 293 s each on 16 vCPUs (AMD EPYC, Intel Xeon).", "rev-vdW-DF2 single point on a slab, with a search for lower electronic states, 3 runs (64 to 69 atoms): 12 to 253 s each on 16 vCPUs (AMD EPYC, Intel Xeon).", "r²SCAN+rVV10 single point on a slab, with a search for lower electronic states, 2 runs (64 to 69 atoms): 55 to 93 s each on 16 vCPUs (AMD EPYC).", "optB88-vdW single point on a slab, with a search for lower electronic states, 2 runs (64 to 69 atoms): 19 to 34 s each on 16 vCPUs (AMD EPYC).", "RPBE single point on a slab, with a search for lower electronic states, 2 runs (64 to 69 atoms): 16 to 40 s each on 16 vCPUs (AMD EPYC, Intel Xeon).", "rev-vdW-DF2 force constants of an adsorbate by finite differences in the DFT code (69 atoms): 331 s on 16 vCPUs (AMD EPYC)."]}